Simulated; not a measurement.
{"formula": "ScMgRh4", "space_group": "F-43m", "property": "optical response and colour of a metal", "method": {"name": "r²SCAN", "program": "dft", "known_error": "In our tests on 21 metals, its reflectance near 633 nm missed the measured one by 4 percentage points in the median, but by 19 to 28 in copper, TiN and AuAl₂, and in an earlier test by 38 in VN."}, "notes": ["The spectrum is that of independent particles, without local fields or spin–orbit coupling. The free electrons' damping isn't calculated, but taken as 0.1 eV. The transitions between bands are smeared by 0.1 eV, and their lifetimes, which would smooth peaks and dips, are left out.", "A reflectance is a flat surface's at normal incidence, and the colour is that of its mirror reflection in daylight. They and ε are means over polarisations. The film is free-standing and has that mean ε, and the sunlight is AM1.5G. The sphere is far smaller than the wavelength, and a value for a range is a mean over photon energy. The dip is the lowest clear local minimum from 390 to 750 nm, and its place is only rough.", "The lowest plasmon is taken as the first energy at which ε₁ rises through zero with an ε₂ under 2, or under 5 if that zero is sharp. The strongest peak of energy loss can lie far higher. Over 8 eV ε₁ often grazes zero, so the plasmon can be many eV wide, and another zero could have counted. Its energy hasn't been tested against measurement."], "values": {"unscreened_plasma_energy_of_free_electrons_eV": 4.66, "lowest_plasmon_eV": 9.35, "interband_onset_eV": null, "reflectance_percent": {"450 nm": 66, "550 nm": 71, "633 nm": 72, "650 nm": 71}, "permittivity_at_633_nm": {"ε1": -18, "ε2": 32}, "dip_in_reflectance": {"wavelength_nm": 410, "reflectance_percent": 56}, "interband_ε2": {"0.5 eV": 73, "0.75 eV": 77, "1 eV": 72, "1.25 eV": 45, "1.5 eV": 44, "2 eV": 29, "3 eV": 13, "5 eV": 6.8}, "plasmonic_quality_−ε1/ε2_at_633_nm": 0.57, "colour_CIELAB": {"L*": 87, "a*": -1, "b*": 4, "C*": 4}, "sunlight_absorbed_by_an_opaque_piece_percent": 30, "daylight_through_a_10_nm_film_percent": 16, "absorption_of_a_small_sphere_in_water_um2_per_um3": {"400 to 700 nm": 13, "700 to 1350 nm": 3.0}, "mean_interband_ε2_from_800_to_2500_nm": 62}, "structure": {"cell": {"a": 7.265}, "sites": [["Sc", "4a", 0, 0, 0], ["Mg", "4c", 0.25, 0.25, 0.25], ["Rh", "16e", 0.6248, 0.6248, 0.6248]], "relaxed_in": "r²SCAN", "starting_structure": "a calculated one from the Alexandria database"}, "ground_state": {"method": "r²SCAN", "program": "dft", "energy_above_hull_meV_per_atom": 68, "magnetic_order": "none"}, "notes_on_the_results": {"notes": ["With the transitions between bands, the lowest plasmon lies at 9.35 eV, where the mean ε₁ rises through zero and ε₂, with the free electrons' part, is 1.3.", "The mean ε₂ of the transitions between bands is already over 1 at 0.3 eV, the lowest energy that is looked at, so no onset is given. A clear window, in which it stays under 1 just above the plasmon, is looked for only where the plasmon lies under 5 eV.", "The absorption of a small sphere of it in water has no strong, clear peak between 0.5 and 5 eV, but rises to 78 μm² per μm³ by 5 eV. The sphere's plasmon needs ε₁ near −3.5 and a small ε₂."]}, "run_times": {"this_property": ["r²SCAN single point with independent-particle optics (6 atoms, 9×9×9 k-mesh, 101 bands, k·p interpolation between the k-points): 23 s on 4 vCPUs (AMD EPYC)."]}}